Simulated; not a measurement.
{"property": "capture of carriers at a defect's level", "host": "cubic BN", "formula": "BN", "space_group": "F-43m", "defect": "N on a site of B", "symbol": "N_B", "level": "(0/-1)", "series": ["Capture at the levels of N_B in cubic BN", "Capture at the (0/-1) level of N_B in cubic BN, alone and with a neighbouring defect", "Capture at the (0/-1) level of defects on a site of B in cubic BN", "Capture at the (0/-1) level of N on a cation's site, in several hosts"], "method": "Every value is calculated by DFT, and not measured, in our plane-wave PAW DFT code. Each is under its method's name: the screened hybrid HSE06; DD-r²SCAN, which is r²SCAN with a share of 1/ε∞ = 0.224 of unscreened exact exchange; the middle-range hybrid HISS; or plain r²SCAN, whose gap is too narrow. The cell has 216 sites, on r²SCAN's lattice, with one mean-value k-point and smooth cutoffs centred on 480 eV (HSE06 and HISS) and 510 eV (DD-r²SCAN and r²SCAN). Each charge's start came from a search of many sites, shapes and spins in r²SCAN and HSE06. HSE06 relaxed those starts. To find two states that a downhill path joins, one charge's structure is then given the other charge and relaxed. Each method relaxed both states at those spins, and followed each along the line through the minima, with closed shells kept unpolarised. Lower electronic states were searched for at both minima's structures, and not at the other points. The points take a looser SCF tolerance than the default, which moved a test's energy by under 0.2 meV. Where the carrier leaves its orbital on the defect, the difference of the two curves is extended as a straight line. Levels have Kumagai and Oba's correction (Phys. Rev. B 89, 195205), and count from that method's own band edges. The ions beyond the cell are added, as a second vibration that a point charge displaces, to the relaxation energies, Huang–Rhys factors, light, barriers and cross-sections. Cross-sections follow Alkauskas, Yan and Van de Walle (Phys. Rev. B 90, 075202), on each method's anharmonic curves. All take HSE06's electron–phonon coupling with the bands within 26 meV of the edge, uncorrected for the cell's charge, and a point charge's Sommerfeld factor at HSE06's harmonic mean mass. That analysis is by our own code. There is no spin–orbit coupling, dispersion term, vibrational entropy or narrowing of the gap by vibrations.", "lab_check": {"result": "This kind missed most of the marks that were set before it was compared with measurements. Only its levels passed. The figures are HSE06's, mostly for Si, Ge and GaN, and no gate oxide or silicon nitride was checked.", "levels": "Passed in HSE06 and DD-r²SCAN, and missed in the other two. 55 of 57 were found, and missed by 0.13 eV on average (10% of the gap), and by up to 0.67. DD-r²SCAN's missed by 0.13, HISS's by 0.18 and r²SCAN's by 0.28. Differences within a host missed by 0.14 eV, which is 90% of their mean size, though those over 0.2 eV had the right sign in 93% of pairs. The only three in oxides (Ga₂O₃ and ZnO) were all about 0.4 eV too shallow (34 to 71% of their depth). HSE06's gaps of GaN and AlN are 8% too narrow, and the other hybrids' 5 to 16% too wide. Oxides' gaps may be further off.", "relaxation_energies": "Missed. 20 were too large by 0.17 eV on average (53% of the measured mean), as an offset and not a factor, and the other hybrids' were larger still. In GaN about 0.07 eV of that comes from how the measured ones are defined. Changes within a host were good to 28%, and those over 0.1 eV had the right sign in 96% of pairs. Ten phonon energies were 37% too low, largely as they leave out the ions beyond the cell.", "light": "Missed. All 16 energies were too low, by 0.45 eV on average (17%; DD-r²SCAN's missed by 12% and HISS's by 11%) and by up to 1.3 in ZnO, though changes over 0.2 eV within a host all had the right sign. Ten widths in GaN were within 11% on average, but their order was unreliable.", "cross_sections": "Missed badly. 30 of 44 got a value. The 16 that release under three times their relaxation energy were off by a median factor of 10, and by up to 10⁵. The other 14 were off by a median factor of about 6,000, and by up to 10¹⁰ or more, nearly all too low, as were all 7 at attractive centres.", "barriers": "Missed. The cross-sections' own had a value for only 11, which missed by 0.02 eV on average, or as much as their size. Of the 16 classical barriers on the curves, 8 were under 0.1 eV, and the rest were 0.12 to 2.3 eV. So a high barrier or a small cross-section here doesn't show that the real capture is slow."}, "known_error": "A random sample, of 69 levels of 25 defects, was repeated in HSE06 in a cell about twice as large, at one k-point. In gaps over 2 eV the levels moved by 0.3% of the gap on average, the relaxation energies by 1.5% of their mean and the barriers by 5% of theirs. In narrower gaps those were 1.3%, 7% and 27%, the last mostly in a few cases. Cross-sections typically moved under twofold, but at worst by over 10⁵ (in Ge). By the later, fuller set of those repeats, about one in nine distances between the minima, and one in seven Huang–Rhys factors, moved by 10% or more. Searching 26 crossings in all coordinates changed their barriers by about 20% of their mean, and lowered 5 by over 0.1 eV. In a small cell, VASP's HSE06 repeated 172 sums of the two relaxation energies to 0.3% of their mean in the wider gaps, and to 0.5% in the narrower. In one more it ended in another electronic state, and was 55% higher. A barrier that rests on an extended curve is rough. Searching 47 defects again, with three times the random moves, found a state that was over 0.1 eV lower at 5 of their 154 stable charges (3%), all in oxides.", "definitions": "Q is the mass-weighted distance along the straight line from the higher charge's minimum (x = 0) to the lower's (x = 1). A charge's relaxation energy is its energy at the other's structure above its own minimum. Its phonon energy is from the cell's curvature along Q about that minimum, and its Huang–Rhys factor counts the phonons in its relaxation. A barrier on the curves is the least classical energy at which the two states meet, with the carrier at its band's edge. Tunnelling or a crossing off the line can make a real activation energy far lower, and a repulsive centre's field adds to it. Marcus's is (released − λ)²/4λ, for the mean relaxation energy λ, where the two are within twofold. A capture is inverted if it releases more than the final charge's relaxation energy. Light's energies are vertical ones, between the level and that band's edge. They're given where they lie in the gap and both charges keep the carrier on the defect, and don't show that it glows. A width is at half height, for a Gaussian. It takes one vibration along the line for all those in the cell, and so is narrower than they would give wherever soft and stiff ones both take part. A cross-section is for direct capture by many phonons alone, into one final structure, and is the coefficient over √(3kT/m), with the density-of-states mass. It leaves out capture through excited or hydrogen-like states, other vibrations, Auger capture and light, so a real one can be far larger. The carrier is taken to be in its band, though many oxides trap holes by themselves. A host's atom between the sites, with an empty site beside it, has sometimes just swung aside by about 1 Å, with its bonds whole. A small v is a vacancy.", "notes_with_values_in_HSE06_unless_they_name_another_method": ["Some of these results are doubtful; see the notes after them."], "band_gap_eV": {"HSE06": 5.79, "DD-r²SCAN": 6.68, "HISS": 6.65, "r²SCAN": 5.0}, "level_above_valence_band_eV": {"HSE06": 4.79, "DD-r²SCAN": 5.08, "HISS": 5.41, "r²SCAN": 3.97}, "distance_between_the_minima_u½Å": {"HSE06": 1.88, "DD-r²SCAN": 1.88, "HISS": 1.87, "r²SCAN": 1.87}, "longest_move_of_an_atom_Å": {"HSE06": 0.32, "DD-r²SCAN": 0.32, "HISS": 0.32, "r²SCAN": 0.32}, "part_of_each_relaxation_energy_from_ions_beyond_the_cell_eV": 0.15, "states": [{"charge": 0, "net_spin_μB": 0, "structure_in_HSE06": "One N lies 0.46 Å from a 4-fold site of B, with 3 N at 1.43 Å.", "relaxation_energy_eV": {"HSE06": 2.07, "DD-r²SCAN": 2.11, "HISS": 2.41, "r²SCAN": 1.74}, "phonon_energy_meV": {"HSE06": 97, "DD-r²SCAN": 96, "HISS": 102, "r²SCAN": 91}, "Huang_Rhys_factor": {"HSE06": 21.0, "DD-r²SCAN": 21.0, "HISS": 23.0, "r²SCAN": 18.0}}, {"charge": -1, "net_spin_μB": 1, "structure_in_HSE06": "One N lies 0.65 Å from a 4-fold site of B, with 2 N at 1.43 Å.", "relaxation_is_a_rough_one_from_an_extended_curve_in": "HSE06, DD-r²SCAN, HISS and r²SCAN", "relaxation_energy_eV": {"HSE06": 2.34, "DD-r²SCAN": 2.6, "HISS": 2.8, "r²SCAN": 2.15}, "phonon_energy_meV": {"HSE06": 77, "DD-r²SCAN": 78, "HISS": 80, "r²SCAN": 76}, "Huang_Rhys_factor": {"HSE06": 29.0, "DD-r²SCAN": 32.0, "HISS": 34.0, "r²SCAN": 27.0}}], "electron_capture": {"reaction": "N_B(0) + e⁻ → N_B(-1)", "centre": "neutral", "energy_released_eV": {"HSE06": 0.99, "DD-r²SCAN": 1.6, "HISS": 1.24, "r²SCAN": 1.03}, "barrier_rests_on_an_extended_curve_in": "DD-r²SCAN", "Marcus's_barrier_eV": {"HSE06": 0.17, "DD-r²SCAN": 0.06, "HISS": 0.18, "r²SCAN": 0.11}, "absorbed_light_that_frees_the_carrier_eV": {"HSE06": 3.07, "DD-r²SCAN": 3.71, "HISS": 3.65, "r²SCAN": 2.77}, "direct_multiphonon_cross_section_at_300_K_cm²": {"HSE06": 1.6e-18, "DD-r²SCAN": 2e-16, "HISS": 2e-18, "r²SCAN": 1.3e-17}, "its_range_among_the_hybrids_in_decades": 2.1, "in_HSE06": {"coupling_eV_per_u½Å": 0.05, "coupling_taken_at": "N_B(-1)", "Sommerfeld_factor_at_300_K": 1.0, "coefficient_at_300_K_cm³_per_s": 2.9e-11, "cross_section_cm²": {"150 K": 9.5e-19, "450 K": 5.3e-18}, "its_activation_energy_near_300_K_eV": 0.06}}, "hole_capture": {"reaction": "N_B(-1) + h⁺ → N_B(0)", "centre": "attractive", "energy_released_eV": {"HSE06": 4.79, "DD-r²SCAN": 5.08, "HISS": 5.41, "r²SCAN": 3.97}, "barrier_on_the_curves_eV": {"HSE06": "not found, as the level stops moving", "DD-r²SCAN": "over 2.5", "HISS": "over 2.5", "r²SCAN": "not found, as the level stops moving"}, "Marcus's_barrier_eV": {"HSE06": 0.76, "DD-r²SCAN": 0.79, "HISS": 0.76, "r²SCAN": 0.52}, "emitted_light_eV": {"HSE06": 2.72, "DD-r²SCAN": 2.97, "HISS": 3.01, "r²SCAN": 2.22}, "its_width_at_0_K_eV": {"HSE06": 0.62, "DD-r²SCAN": 0.63, "HISS": 0.71, "r²SCAN": 0.55}, "doubts_on_the_cross_section": "An attractive centre often captures much faster through its hydrogen-like states.", "direct_multiphonon_cross_section_at_300_K_cm²": {"DD-r²SCAN": "under 1e-24", "HISS": "under 1e-24"}, "in_HSE06": {"coupling_eV_per_u½Å": 0.054, "coupling_taken_at": "N_B(-1)", "Sommerfeld_factor_at_300_K": 16.0}}, "agreement_between_methods": {"the_level_lies": {"in the gap's upper half": "HSE06, DD-r²SCAN, HISS and r²SCAN"}, "the_lower_barrier_on_the_curves_is": {"the electron's": "DD-r²SCAN and HISS"}, "the_electron's_capture_is": {"not inverted": "HSE06, DD-r²SCAN, HISS and r²SCAN"}, "the_hole's_capture_is": {"inverted": "HSE06, DD-r²SCAN, HISS and r²SCAN"}, "range_of_λ_among_the_hybrids_as_percent_of_its_mean": 17}, "atoms_in_HSE06": {"orbital_that_takes_the_carrier": "By Löwdin's projections at x = 0.5 and one k-point, which can make like atoms differ, it has 35% on N1 (mostly s), 35% on N2 (mostly p), 6% on N3 (mostly p) and 6% on N4 (mostly p), and 1% on the half of the atoms that is furthest from the defect.", "bonds_and_near_distances_that_change_most_Å_from_0_to_-1": ["N2–N1 1.430 → 1.902", "B3–N2 1.617 → 1.474", "N2–B2 1.617 → 1.475", "B4–N3 1.617 → 1.537", "B5–N4 1.617 → 1.537", "B1–N5 1.542 → 1.587"], "columns": "atom | place at x = 0, in Å from the defect's middle | move to x = 1, in Å | moments at x = 0 and 1, in μB | Bader charges likewise", "nearest_atoms": ["N1 | 0.00 0.00 0.00 | -0.23 -0.03 -0.03 | 0.00 0.37 | -0.13 -0.24", "N2 | 1.08 -0.66 -0.66 | 0.28 -0.11 -0.11 | 0.00 0.35 | -1.45 -1.93", "N3 | -0.66 1.08 -0.66 | -0.08 0.09 0.04 | 0.00 0.05 | -1.45 -1.57", "N4 | -0.66 -0.66 1.08 | -0.08 0.04 0.09 | 0.00 0.05 | -1.45 -1.57", "B1 | 0.23 -1.58 -1.58 | 0.06 0.05 0.05 | 0.00 0.01 | 2.25 2.25", "B2 | 2.06 0.29 -1.53 | 0.05 -0.05 -0.01 | 0.00 0.02 | 2.23 2.25", "B3 | 2.06 -1.53 0.29 | 0.05 -0.01 -0.05 | 0.00 0.02 | 2.23 2.25", "B4 | -1.53 2.06 0.29 | -0.04 0.03 0.00 | 0.00 0.01 | 2.23 2.24", "B5 | -1.53 0.29 2.06 | -0.04 0.00 0.03 | 0.00 0.01 | 2.23 2.24", "N5 | 1.16 -2.46 -2.46 | 0.01 -0.01 -0.01 | 0.00 0.01 | -2.25 -2.24"]}, "curves_in_HSE06": {"columns": "x | Q in u½Å | the cell's energy in eV above its own minimum, of N_B(0) | of N_B(-1). Brackets mark a point that the curve leaves out, as one charge's electrons are changing their state there or before it, and a dash one that wasn't obtained.", "points": ["-0.66 | -1.24 | 2.645 | (4.284)", "-0.51 | -0.96 | 1.439 | (3.085)", "-0.36 | -0.67 | 0.632 | (2.285)", "-0.21 | -0.40 | 0.206 | (1.863)", "0.00 | 0.00 | 0.000 | (1.646)", "0.25 | 0.47 | 0.206 | 1.347", "0.50 | 0.94 | 0.698 | 0.644", "0.75 | 1.41 | 1.311 | 0.160", "1.00 | 1.88 | 1.921 | 0.000", "1.23 | 2.31 | 2.520 | 0.134", "1.49 | 2.80 | 3.370 | 0.600", "1.75 | 3.29 | 4.482 | 1.403", "2.03 | 3.80 | 5.943 | 2.598"]}, "host_crystal": {"primitive_cell_Å": ["1.8049 -1.8049 0.0000", "-1.8049 0.0000 -1.8049", "1.8049 1.8049 0.0000"], "supercell_matrix": [[-3, 0, 3], [-3, 0, -3], [-3, -6, -3]], "nearest_image_Å": 10.8, "means_over_directions_in_r²SCAN": {"optical_permittivity": 4.46, "static_permittivity": 6.93, "mean_longitudinal_optical_phonon_meV": 161}, "masses_of_one_band_and_valley_in_HSE06": {"electron": {"density_of_states": 0.41, "harmonic_mean": 0.37}, "hole": {"density_of_states": 1.0, "harmonic_mean": 0.49}}}, "notes_on_the_results": {"notes_with_values_in_HSE06_unless_they_name_another_method": ["At the other charge's structure N_B(0) has a lower electronic state than the one whose values are given: by 0.15 eV in HSE06 (net spin 0 μB), 0.28 eV in DD-r²SCAN (net spin 0 μB), 0.27 eV in HISS (net spin 0 μB) and 0.14 eV in r²SCAN (net spin 0 μB).", "In HSE06 and r²SCAN the level stops moving along the line before it reaches the valence band. An excited state, which an extended curve may follow, or other motions could still take it there, so this doesn't show that holes are captured slowly.", "In DD-r²SCAN and HISS the bound on the hole's barrier holds only on this straight line. Two parabolas with the mean relaxation energy would cross at under half that height, so a bent path may be far lower."]}, "run_times": ["HSE06 relaxation and search for lower electronic states in our DFT code, 3 runs (216 atoms): 14 to 18 s each on one H100.", "HSE06 in our DFT code: both charges' relaxations, the points of both curves, and the searches for lower electronic states (216 atoms): 149 s on one H100.", "HSE06 relaxation of the perfect supercell, and band edges in the primitive cell, in our DFT code (216 atoms): 10 s on one H100.", "HSE06 electron–phonon couplings with the band edges in our DFT code (216 atoms): 60 s on one H100.", "DD-r²SCAN in our DFT code: both charges' relaxations, the points of both curves, and the searches for lower electronic states (216 atoms): 153 s on one H100.", "DD-r²SCAN relaxation of the perfect supercell, and band edges in the primitive cell, in our DFT code (216 atoms): 12 s on one H100.", "HISS in our DFT code: both charges' relaxations, the points of both curves, and the searches for lower electronic states (216 atoms): 156 s on one H100.", "HISS relaxation of the perfect supercell, and band edges in the primitive cell, in our DFT code (216 atoms): 22 s on one H100.", "r²SCAN in our DFT code: both charges' relaxations, the points of both curves, and the searches for lower electronic states (216 atoms): 452 s on 32 vCPUs (AMD EPYC 9755).", "r²SCAN relaxation of the perfect supercell, and band edges in the primitive cell, in our DFT code (216 atoms): 12 s on 32 vCPUs (AMD EPYC 9755)."]}